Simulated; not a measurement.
{"formula": "K2WO2(P2O7)", "space_group": "C2/c", "property": "band gap", "method": {"name": "HSE06, without phonons or spin–orbit coupling, but for the values that name the coupling", "program": "dft"}, "notes": ["HSE06's band edges were sought on its k-mesh, at points where the ground state's bands lie at or near their edges, and where its own levels pointed to a narrower gap. So a place that symmetry doesn't fix is usually taken from those bands, and is only rough.", "The change that spin–orbit coupling makes to the gap is from HSE06 made self-consistent with it.", "Coordinates of k are in the reciprocal axes of the conventional cell."], "values": {"band_gap_eV": 5.52, "gap_type": "direct", "valence_top_at": "near k = (0.37, 0.09, 0.38)", "conduction_bottom_at": "near k = (0.37, 0.09, 0.38)", "least_direct_gap_eV": 5.52, "band_gap_with_spin_orbit_eV": 5.45, "least_direct_gap_with_spin_orbit_eV": 5.45}, "structure": {"cell": {"a": 13.823, "b": 8.046, "c": 15.489, "beta": 98.85}, "sites": [["K", "8f", 0.1467, 0.1612, 0.2384], ["K", "8f", 0.1462, 0.0778, 0.975], ["W", "8f", 0.1148, 0.3536, 0.6359], ["P", "8f", 0.037, 0.3042, 0.4229], ["P", "8f", 0.1282, 0.4159, 0.845], ["O", "8f", 0.0257, 0.1521, 0.3677], ["O", "8f", 0.0365, 0.3187, 0.856], ["O", "8f", 0.0529, 0.4144, 0.0831], ["O", "8f", 0.0719, 0.2534, 0.5193], ["O", "8f", 0.121, 0.478, 0.7488], ["O", "8f", 0.1265, 0.4125, 0.3982], ["O", "8f", 0.1475, 0.1671, 0.687], ["O", "8f", 0.2217, 0.3314, 0.8793], ["O", "8f", 0.226, 0.4255, 0.6129]], "relaxed_in": "r²SCAN", "starting_structure": "a calculated one from the Materials Project"}, "ground_state": {"method": "r²SCAN", "program": "dft", "energy_above_hull_meV_per_atom": 0, "band_gap_eV": 4.3, "band_gap_with_spin_orbit_eV": 4.22, "magnetic_order": "none"}, "notes_on_the_results": {"notes": ["The conduction bands are as low at the zone-boundary point k = (1, 0, 0), to within 0.01 eV."], "on_the_method": {"known_error": "In our tests on 35 oxides of early transition metals to which it gave over 4 eV, HSE06's gap was always wider than the measured one, mostly an edge of absorption, by 1.0 eV on average."}}, "run_times": {"this_property": ["HSE06 single point with band energies, 2 runs (56 atoms, 9 k-points): 34 s (bands at 3 k-points) and 50 s (bands at 8 k-points) on 32 vCPUs (AMD EPYC).", "HSE06+SOC single point with band energies (56 atoms, 9 k-points, bands at 3 k-points): 5.6 min on 32 vCPUs (AMD EPYC).", "Together these used 3.7 vCPU-hours."]}}